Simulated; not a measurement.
{"formula": "TlGdCu2F8", "space_group": "I422", "property": "effective masses", "method": {"name": "r²SCAN without spin–orbit coupling or phonons, as the bare bands' conductivity masses, averaged over each edge's carriers at 300 K", "program": "The DFT code and BoltzTraP2 26.3.1"}, "notes": ["A carrier's mass is the harmonic mean over directions.", "The distance to the next band is the least at one k-point, among the states within 0.1 eV of the edge.", "A density-of-states mass is that of one band with both spins which would hold as many carriers.", "The moments are held in their order, which a real crystal may have lost at 300 K. Another order, even of nearly the same energy, can halve or double a heavy mass.", "Coordinates of k are in the reciprocal axes of the conventional cell.", "The remaining notes are on the crystal's structure and ground state.", "r²SCAN can choose the wrong magnetic order, or give one to a crystal that really has none."], "caution": "Some of these results are doubtful; see the notes after them.", "structure": {"cell": {"a": 5.85, "c": 10.286}, "sites": [["Tl", "2a", 0, 0, 0], ["Gd", "2b", 0, 0, 0.5], ["Cu", "4d", 0, 0.5, 0.25], ["F", "16k", 0.1303, 0.3041, 0.6246]], "relaxed_in": "r²SCAN", "starting_structure": "a calculated one, made by putting other elements into a structure from the Materials Project or the Crystallography Open Database and relaxing it with the learned potential PET-OMat"}, "values": {"electron_mass_mₑ": 7.0, "electron_masses_by_direction_mₑ": {"in the ab plane": 10, "along c": 4.3}, "electron_density_of_states_mass_mₑ": 5.9, "effective_density_of_conduction_states_at_300_K_per_cm3": 3.6e+20, "conduction_bottom_at": "zone-boundary point k = (0.5, 0.5, 0)", "distance_to_the_next_conduction_band_of_its_spin_eV": 0.03, "distance_to_the_conduction_bottom_of_the_other_spin_eV": 3.07, "hole_mass_mₑ": 8.5, "hole_masses_by_direction_mₑ": {"in the ab plane": 9.1, "along c": 7.4}, "hole_density_of_states_mass_mₑ": 18, "effective_density_of_valence_states_at_300_K_per_cm3": 2e+21, "valence_top_at": "near k = (0.33, 0, 1)", "distance_to_the_next_valence_band_of_its_spin_eV": 0.41, "distance_to_the_valence_top_of_the_other_spin_eV": 0.0}, "ground_state": {"method": "r²SCAN", "program": "dft", "energy_above_hull_meV_per_atom": 38, "magnetic_order": "ferromagnetic", "kind_of_order_is_decided_in_this_method": false}, "notes_on_the_results": {"notes": ["HSE06 puts the valence top at zone-boundary point k = (0.5, 0.5, 0.5), so the holes' masses may differ from these.", "The gap of these bands, 1.84 eV, is well under HSE06's, 3.80, but HSE06 can overstate the gaps of such compounds, so either may be the nearer.", "The remaining notes are on the crystal's structure and ground state.", "The magnetic order is undecided, since the lowest states are too close to rank with confidence.", "The gap depends on the order: in r²SCAN and on the same k-points, another state, with opposed spins and no net moment, has a gap that is 0.11 eV wider.", "Without a U, the gap in r²SCAN of a compound with moments on an open d shell can be several times too narrow."], "on_the_method": {"known_error": "We have no test on magnets or on bands as narrow as its electrons' and holes', whose masses depend strongly on the functional, and whose real carriers often hop as small polarons."}}, "run_times": {"this_property": ["r²SCAN single point with band energies, 5 runs (12 atoms, 256 k-points, spin-polarised): from 10 s (bands at 38 k-points) to 73 s (bands at 209 k-points) on 16 vCPUs, summing to 3.8 min.", "BoltzTraP2, band interpolation and Boltzmann transport (12 atoms, 5 bands, 302 irreducible k-points): 5 s on 4 vCPUs (AMD EPYC).", "Together these used 61 vCPU-minutes."]}}